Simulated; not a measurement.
{"formula": "Ga4AsP3", "space_group": "P-43m", "property": "point defect", "of": {"defect": "C on As's site"}, "method": {"name": "HSE06 supercell at one k-point, with the atoms held where r²SCAN left them after a search in PBEsol, and corrected for its size", "program": "VASP 6.6.1, with our DFT code for the band gap and the permittivities, and pydefect 0.10.1 for the correction", "known_error": "Only two deep acceptors' levels were checked, which were 0.06 and 0.13 eV deeper than measured."}, "notes": ["Charges from +1 to −1 were calculated, in a supercell of 48 atoms whose images lie 9.5 Å apart. There, at one mean-value k-point, away from Γ, VASP relaxed seven defect structures with PBEsol, and then, with r²SCAN, the best at each charge that the defect held. A relaxation stops, often at its first step in the second functional, once it is predicted to gain under 4 meV more in the first or 8 meV in the second, and that gain is counted. One that runs out of steps may have up to 50 meV left. The size correction (after Kumagai and Oba) uses a static permittivity of 11.8.", "Only the nearest neighbours are listed, so longer bonds may be left out.", "A shallow level's depth isn't the hybrid's own, since the model takes its mass and permittivity from the study in r²SCAN.", "The remaining notes are on the crystal's structure and ground state.", "The gap in r²SCAN is typically 20 to 30% too narrow, by our tests."], "caution": "Some of these results are doubtful; see the notes after them.", "values": {"host_band_gap_eV": 1.94, "stable_charges": [0, -1], "transition_levels": [{"charges": "0/-1", "above_valence_band_eV": 0.05, "below_conduction_band_eV": 1.89, "kind": "shallow acceptor"}]}, "structure": {"cell": {"a": 5.505}, "sites": [["Ga", "4e", 0.2542, 0.2542, 0.2542], ["As", "1a", 0, 0, 0], ["P", "3c", 0, 0.5, 0.5]], "relaxed_in": "r²SCAN", "starting_structure": "an ordered model of a disordered alloy, made by putting other elements into a structure from the Materials Project or the Crystallography Open Database and relaxing it with the learned potential PET-OMat"}, "ground_state": {"method": "r²SCAN", "program": "our DFT code", "energy_above_hull_meV_per_atom": 6, "magnetic_order": "none"}, "notes_on_the_results": {"notes": ["VASP then ran HSE06 on two of the defect's structures and on the perfect cell, with the atoms held. Those are the states that were stable in r²SCAN or might become so, and the hybrid hasn't tested any other charge. The valence-band top is the perfect cell's highest level, moved by r²SCAN's step from its k-point to the true top, and the gap of 1.9 eV is HSE06's by our DFT code.", "As the Fermi level rises through the gap, the defect's charge goes from 0 to −1. (0/−1) is shallow: no deeper state of its hole was found, and a hydrogen-like model with a calculated band mass of 0.53 free-electron masses binds it by roughly 0.051 eV. No positive state was found to be stable in the gap.", "Counting from the valence-band top, the study from r²SCAN's energies, in the same gap, has (0/−1) shallow, about 0.051 eV from the valence-band top by a hydrogen-like model.", "At a charge of −1, it has 4 Ga at 2.04 Å, where As had 4 Ga at 2.42 Å.", "In HSE06 some of the charge is in a band at a charge of 0, so that state is left out.", "These further numbers aren't settled. A state at a charge of 0 isn't counted, since some of the charge is in a band. If it is counted, then by HSE06's own states, at 0 and −1, (0/−1) lies 0.33 eV inside the valence band. The energy of so spread a hole depends on the cell. At its one k-point, the perfect crystal's highest filled level lies 0.69 eV below the valence-band top, and the hole gains up to 0.13 eV by exchange with itself."]}, "run_times": {"this_property": ["Our DFT code, r²SCAN single point (8 atoms, 54 k-points): 8 s on 4 vCPUs (AMD EPYC).", "Our DFT code, HSE06 single point with band energies (8 atoms, 54 k-points, bands at 1 k-point): 14 s on 16 vCPUs (AMD EPYC).", "Our DFT code, r²SCAN single point with band energies (8 atoms, 108 k-points, bands at 4 k-points): 9 s on 4 vCPUs (AMD EPYC).", "Our DFT code, r²SCAN DFPT Γ-point phonons, permittivity and Born charges with their ground state (8 atoms, 5×5×5 k-mesh, 7×7×7 k-mesh for the density and further k-points of its own for the field's response): 32 s on 16 vCPUs (AMD EPYC).", "pydefect, finite-size charge corrections, 7 runs: 2 to 3 s each on 4 vCPUs (AMD EPYC), summing to 15 s.", "Its runs, timed or not, include those on the perfect crystal, and the semilocal search for the defect's structures."]}}